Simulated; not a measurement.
{"formula": "Tl2Pd3PtS6", "space_group": "P-3m1", "property": "spin–orbit splittings at the band edges", "method": {"name": "r²SCAN with spin–orbit coupling", "program": "dft", "known_error": "In our tests on 11 semiconductors with no atom heavier than tellurium, r²SCAN's split-off energies were typically 5% under the measured ones (in Carrier and Wei, arXiv:cond-mat/0403409), while its gaps are usually too narrow, and its spin splittings have had only one test against measurement (Sakano et al., arXiv:1205.3005)."}, "notes": ["The bands, and so the gap, were made self-consistent with spin–orbit coupling, with no atom moved.", "The crystal has an inversion, which with time reversal keeps every level twofold, so no band's spins are split."], "caution": "The crystal's structure or ground state is in some doubt; see the notes after the results.", "structure": {"cell": {"a": 7.066, "c": 6.127}, "sites": [["Tl", "2d", "1/3", "2/3", 0.3802], ["Pd", "3e", 0.5, 0, 0], ["Pt", "1a", 0, 0, 0], ["S", "6i", 0.1691, 0.8309, 0.8033]], "relaxed_in": "r²SCAN", "starting_structure": "a calculated one from the Open Quantum Materials Database"}, "values": {"r²SCAN_gap_without_the_coupling_eV": 0.9, "r²SCAN_gap_with_the_coupling_eV": 0.87, "valence_top_at": "M", "conduction_bottom_at": "H", "valence_spin_splitting_meV": 0, "valence_spin_splitting_coefficient_α_eV_Å": 0, "conduction_spin_splitting_meV": 0, "conduction_spin_splitting_coefficient_α_eV_Å": 0}, "ground_state": {"method": "r²SCAN", "program": "dft", "energy_above_hull_meV_per_atom": 0, "magnetic_order": "none"}, "notes_on_the_results": {"notes": ["Without the coupling, neither edge is a threefold level that lies clear of the other bands, so no split-off energy is given.", "The remaining notes are on the crystal's structure and ground state.", "Without spin–orbit coupling, a narrow gap in r²SCAN of a compound of Sb, Te, Hg or Tl can be too wide as well as too narrow."]}, "run_times": {"this_property": ["r²SCAN+SOC single point with band energies (12 atoms, 80 k-points, with a search for the band edges over many further k-points): 8 s on 16 vCPUs (Intel Xeon)."]}}